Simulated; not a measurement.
{"material": "PdCu on GaN(000-1)", "family": "contacts to nitride semiconductors", "design": {"semiconductor": "GaN", "face": "(000-1)", "contact": "PdCu"}, "name": "PdCu on GaN(000-1)", "semiconductor": "GaN", "semiconductor_face": "(000-1)", "contact": "PdCu", "contact_structure": "relaxed from COD 9008813", "contact_space_group": "Pm-3m", "spin": "none, so any magnetic order is left out", "terminating_element": null, "segregated_element": null, "method": "Periodic cells of alternating semiconductor and contact, each with two interfaces and its own orientation of the contact, which takes the strain. The learned potential PET-MAD chose each cell's endings and arrangement. Our DFT code then relaxed all but the semiconductor's middle in r²SCAN (PAW, 480 eV). A barrier joins r²SCAN's Fermi level to the bulk's HSE06 band edges through the electrostatic potential in that middle, with spin–orbit coupling in the valence edge. It is the named face's, and the interface energy is the mean of that face's and the opposite one's. The interface energy is against the bulk semiconductor and the strained contact, whose strain energy is the learned potential's, at the chemical potentials given, which are in the middle of any range that is left free, and against the pure element for any added atoms. That with no reservoir has each cell at the potentials that favour it least, of those that the two crystals allow. A relaxation has settled once its forces are under 0.12 eV/Å and the next step promises under 0.03 eV, or once they are under 0.35 eV/Å and two steps have gained under 0.03 eV.", "check_against_measurements": {"summary": "This method failed its comparison with measurements on such contacts. Against published electron barriers of 13 contacts on GaN and AlN, it was 1.16 eV off (root mean square), though studies of n-type and p-type layers differ by more than that among themselves. Within one study, the difference between two contacts was 1.00 eV off, which is worse than the 0.42 eV of predicting none. AlGaN₂, BN, most compounds and interface energies are unchecked. That comparison came before the search was made to favour stoichiometric faces, and a rerun of most of its cases was still worse than predicting none. The calculated gaps of GaN and AlN are 3.15 and 5.61 eV, against a measured 3.43 (Liu et al., MRS Proceedings) and 6.02 (Physical Review B 82, 075208, 2010). So these values are this method's, and aren't known to be a real contact's.", "properties": {}}, "notes": ["with one cell, the barrier is that of the arrangement found, and another search could give a different one", "on this polar face the barrier is rough, as the potential's slope in the semiconductor's middle is followed in a straight line to the face", "every interface is clean and at 0 K; the search lets the outer 3 to 4 Å of each crystal mix, which for a reactive metal can take up most or all of the contact, as that may be only 11 Å thick", "the search is short and can miss the lowest arrangement, and the barriers have no image lowering or band bending", "the k-mesh is shifted to leave out the zone's centre, so states at a band's very edge aren't sampled; a negative barrier means that the Fermi level lies in the band, and its size is rough", "VASP supplied the band edges' small steps from the k-mesh to the true extrema, and the spin–orbit shift", "in choosing the cells, any more or less N than a stoichiometric face has was priced at whichever end of the semiconductor's range of chemical potentials favours it least", "the search could add or remove outer atoms, so the element that meets the contact needn't be the one that usually ends this face"], "electron_barrier_eV": 1.92, "hole_barrier_eV": 1.24, "hse06_band_gap_eV": 3.15, "interface_energy_J_per_m2": 1.39, "interface_energy_with_no_reservoir_J_per_m2": 1.8, "values_are": "means over the cells", "cells_without_a_result": 0, "barrier_standard_error_eV": 0.27, "barrier_standard_error_is": "from the 0.27 eV by which such a contact's cells usually scatter", "chemical_potentials_against_the_elements_eV": {"Ga": -0.65, "N": -0.65, "Pd": -0.13, "Cu": -0.13}, "cells": [{"contact_face": "(111)", "contact_strains_percent": [0.1, 0.1], "area_angstrom2": 61.6, "formula": "Cu28Ga60N56Pd32", "electron_barrier_eV": 1.92, "hole_barrier_eV": 1.24, "interface_energy_J_per_m2": 1.39, "rough_electron_barrier_at_the_opposite_face_eV": 1.17, "k_mesh": [4, 4, 1], "largest_force_eV_per_angstrom": 0.094, "relaxation_settled": true, "thickest_mixed_layer_angstrom": 0.0, "contact_atoms": 60, "contact_atoms_over_3.6_angstrom_from_the_semiconductors": 38, "structure_from_the_learned_potential": {"lattice_angstrom": [[6.377, 5.523, 0.0], [-7.971, 2.761, 0.0], [2.257, 2.846, 35.284]], "species": ["Cu", "Cu", "Cu", "Cu", "Pd", "Pd", "Pd", "Pd", "Cu", "Cu", "Cu", "Cu", "Pd", "Pd", "Pd", "Pd", "Ga", "Ga", "Ga", "Ga", "Ga", "Ga", "Ga", "N", "N", "N", "N", "N", "N", "N", "Ga", "Ga", "Ga", "Ga", "Ga", "Ga", "Ga", "N", "N", "N", "N", "N", "N", "N", "Ga", "Ga", "Ga", "Ga", "Ga", "Ga", "Ga", "N", "N", "N", "N", "N", "N", "N", "Ga", "Ga", "Ga", "Ga", "Ga", "Ga", "Ga", "N", "N", "N", "N", "N", "N", "N", "Ga", "Ga", "Ga", "Ga", "Ga", "Ga", "Ga", "N", "N", "N", "N", "N", "N", "N", "Ga", "Ga", "Ga", "Ga", "Ga", "Ga", "Ga", "N", "N", "N", "N", "N", "N", "N", "Ga", "Ga", "Ga", "Ga", "Ga", "Ga", "Ga", "N", "N", "N", "N", "N", "N", "N", "Ga", "Ga", "Ga", "Ga", "Ga", "Ga", "Ga", "N", "N", "N", "N", "N", "N", "N", "Ga", "Ga", "Ga", "Ga", "Pd", "Pd", "Pd", "Pd", "Cu", "Cu", "Cu", "Cu", "Pd", "Pd", "Pd", "Pd", "Cu", "Cu", "Cu", "Cu", "Pd", "Pd", "Pd", "Pd", "Cu", "Cu", "Cu", "Cu", "Pd", "Pd", "Pd", "Pd", "Cu", "Cu", "Cu", "Cu", "Pd", "Pd", "Pd", "Pd", "Cu", "Cu", "Cu", "Cu", "Pd", "Pd", "Pd", "Pd"], "cartesian_positions_angstrom": [[-3.158, 5.407, -15.35], [-6.338, 2.629, -15.22], [-2.385, 1.253, -15.212], [0.824, 4.016, -15.189], [0.031, 1.702, -14.21], [-3.958, 3.101, -14.183], [-0.782, 5.867, -14.225], [3.216, 4.455, -14.203], [-1.546, 3.541, -13.338], [1.637, 6.315, -13.406], [5.599, 4.938, -13.324], [2.383, 2.173, -13.284], [-3.16, 5.369, -12.897], [-6.338, 2.599, -12.711], [-2.363, 1.25, -12.706], [0.801, 4.073, -12.691], [0.014, 5.536, -10.772], [-1.604, 2.76, -10.774], [-1.585, 8.27, -10.763], [-4.783, 2.745, -10.749], [1.606, 2.753, -10.726], [3.168, 5.516, -10.732], [-3.186, 5.525, -10.541], [-0.029, 3.671, -10.072], [-1.568, 0.899, -10.072], [-6.375, 3.699, -10.052], [-3.203, 3.648, -10.062], [-1.561, 6.438, -10.054], [1.594, 6.438, -10.049], [3.175, 3.701, -10.044], [-0.007, 3.678, -8.1], [-1.587, 0.913, -8.098], [1.592, 6.439, -8.093], [-6.377, 3.682, -8.088], [-3.194, 3.657, -8.085], [-1.574, 6.442, -8.082], [3.178, 3.691, -8.071], [-3.187, 5.516, -7.486], [-1.595, 2.751, -7.47], [1.587, 2.762, -7.466], [0.003, -0.004, -7.465], [3.192, 5.528, -7.464], [0.005, 5.512, -7.462], [-4.79, 2.755, -7.462], [-4.784, 2.76, -5.502], [-3.187, 5.52, -5.512], [-1.593, 2.759, -5.505], [0.002, 5.519, -5.502], [0.001, -0.001, -5.502], [1.593, 2.761, -5.503], [3.19, 5.525, -5.503], [-6.378, 3.681, -4.876], [3.19, 3.68, -4.881], [-3.188, 3.68, -4.88], [-1.594, 6.44, -4.879], [-1.593, 0.919, -4.875], [-0.001, 3.679, -4.875], [1.594, 6.441, -4.875], [-6.377, 3.682, -2.917], [3.188, 3.682, -2.917], [-3.188, 3.682, -2.917], [-1.594, 6.443, -2.917], [-1.594, 0.92, -2.917], [0.0, 3.682, -2.917], [1.594, 6.443, -2.917], [-4.783, 2.761, -2.277], [-3.188, 5.522, -2.277], [-1.594, 2.761, -2.277], [0.0, 5.522, -2.277], [0.0, 0.0, -2.277], [1.594, 2.761, -2.277], [3.188, 5.522, -2.277], [-4.783, 2.761, -0.32], [-3.188, 5.522, -0.32], [-1.594, 2.761, -0.32], [0.0, 5.522, -0.32], [0.0, 0.0, -0.32], [1.594, 2.761, -0.32], [3.188, 5.522, -0.32], [-6.377, 3.682, 0.32], [3.188, 3.682, 0.32], [-3.188, 3.682, 0.32], [-1.594, 6.443, 0.32], [-1.594, 0.92, 0.32], [0.0, 3.682, 0.32], [1.594, 6.443, 0.32], [-6.377, 3.682, 2.277], [3.188, 3.682, 2.277], [-3.188, 3.682, 2.277], [-1.594, 6.443, 2.277], [-1.594, 0.92, 2.277], [0.0, 3.682, 2.277], [1.594, 6.443, 2.277], [-4.783, 2.761, 2.917], [-3.188, 5.522, 2.917], [-1.594, 2.761, 2.917], [0.0, 5.522, 2.917], [0.0, 0.0, 2.917], [1.594, 2.761, 2.917], [3.188, 5.522, 2.917], [-4.778, 2.769, 4.874], [-3.19, 5.525, 4.887], [-1.605, 2.758, 4.858], [-0.013, 5.529, 4.867], [0.013, -0.007, 4.877], [1.61, 2.765, 4.866], [3.187, 5.535, 4.866], [-6.369, 3.684, 5.499], [3.196, 3.71, 5.51], [-3.184, 3.68, 5.534], [-1.601, 6.438, 5.549], [-1.585, 0.915, 5.497], [-0.007, 3.678, 5.438], [1.581, 6.447, 5.509], [0.02, 3.595, 7.358], [1.536, 6.466, 7.457], [-1.553, 0.928, 7.44], [-6.32, 3.751, 7.464], [3.127, 3.751, 7.474], [-3.168, 3.643, 7.514], [-1.618, 6.405, 7.523], [1.597, 2.803, 8.05], [-1.55, 2.735, 8.098], [-0.019, 5.438, 8.058], [-4.788, 2.765, 8.12], [-7.921, 2.749, 8.078], [3.179, 5.636, 8.12], [-3.263, 5.523, 8.125], [0.023, 4.73, 9.844], [3.172, 6.554, 9.88], [-3.902, 5.325, 9.941], [-7.63, 2.884, 9.968], [-4.906, 3.002, 10.3], [-1.045, 2.305, 10.26], [2.318, 4.367, 10.758], [-1.729, 6.031, 10.971], [1.428, 2.086, 11.38], [4.687, 5.21, 11.469], [-2.667, 3.685, 11.546], [0.771, 6.403, 11.539], [-0.115, 4.092, 12.311], [-3.3, 1.357, 12.39], [-7.266, 2.676, 12.405], [-4.13, 5.568, 12.416], [-4.886, 3.223, 13.1], [-0.887, 1.81, 13.089], [2.236, 4.609, 13.333], [-1.704, 5.901, 13.461], [-2.511, 3.587, 14.117], [1.479, 2.262, 14.059], [0.696, 6.466, 14.138], [4.667, 5.048, 14.097], [-0.108, 4.137, 14.923], [-4.076, 5.495, 14.976], [-3.303, 1.314, 14.996], [-7.309, 2.731, 14.955], [-4.896, 3.192, 15.78], [-0.904, 1.823, 15.78], [-1.698, 5.945, 15.942], [2.274, 4.549, 15.87], [-2.516, 3.629, 16.696], [1.483, 2.254, 16.677], [0.715, 6.413, 16.722], [4.659, 5.049, 16.702], [-7.287, 2.719, 17.472], [-3.291, 1.348, 17.559], [-4.093, 5.488, 17.537], [-0.112, 4.102, 17.525], [-4.911, 3.185, 18.419], [-0.891, 1.792, 18.427], [-1.699, 5.949, 18.508], [2.283, 4.568, 18.461], [4.665, 5.024, 19.32], [0.703, 6.397, 19.314], [1.488, 2.282, 19.295], [-2.506, 3.626, 19.273]]}, "structure_relaxed_in_r2scan": {"lattice_angstrom": [[6.377, 5.523, 0.0], [-7.971, 2.761, 0.0], [2.264, 2.858, 35.278]], "species": ["Cu", "Cu", "Cu", "Cu", "Pd", "Pd", "Pd", "Pd", "Cu", "Cu", "Cu", "Cu", "Pd", "Pd", "Pd", "Pd", "Ga", "Ga", "Ga", "Ga", "Ga", "Ga", "Ga", "N", "N", "N", "N", "N", "N", "N", "Ga", "Ga", "Ga", "Ga", "Ga", "Ga", "Ga", "N", "N", "N", "N", "N", "N", "N", "Ga", "Ga", "Ga", "Ga", "Ga", "Ga", "Ga", "N", "N", "N", "N", "N", "N", "N", "Ga", "Ga", "Ga", "Ga", "Ga", "Ga", "Ga", "N", "N", "N", "N", "N", "N", "N", "Ga", "Ga", "Ga", "Ga", "Ga", "Ga", "Ga", "N", "N", "N", "N", "N", "N", "N", "Ga", "Ga", "Ga", "Ga", "Ga", "Ga", "Ga", "N", "N", "N", "N", "N", "N", "N", "Ga", "Ga", "Ga", "Ga", "Ga", "Ga", "Ga", "N", "N", "N", "N", "N", "N", "N", "Ga", "Ga", "Ga", "Ga", "Ga", "Ga", "Ga", "N", "N", "N", "N", "N", "N", "N", "Ga", "Ga", "Ga", "Ga", "Pd", "Pd", "Pd", "Pd", "Cu", "Cu", "Cu", "Cu", "Pd", "Pd", "Pd", "Pd", "Cu", "Cu", "Cu", "Cu", "Pd", "Pd", "Pd", "Pd", "Cu", "Cu", "Cu", "Cu", "Pd", "Pd", "Pd", "Pd", "Cu", "Cu", "Cu", "Cu", "Pd", "Pd", "Pd", "Pd", "Cu", "Cu", "Cu", "Cu", "Pd", "Pd", "Pd", "Pd"], "cartesian_positions_angstrom": [[-3.167, 5.402, -15.359], [-6.351, 2.628, -15.214], [-2.392, 1.256, -15.214], [0.822, 4.019, -15.186], [0.017, 1.708, -14.222], [-3.976, 3.095, -14.192], [-0.788, 5.863, -14.238], [3.209, 4.468, -14.223], [-1.575, 3.532, -13.335], [1.622, 6.311, -13.387], [5.612, 4.945, -13.325], [2.362, 2.188, -13.294], [-3.18, 5.384, -12.91], [-6.325, 2.613, -12.705], [-2.378, 1.23, -12.703], [0.771, 4.076, -12.684], [0.017, 5.544, -10.777], [-1.603, 2.774, -10.806], [-1.594, 8.264, -10.784], [-4.776, 2.748, -10.756], [1.629, 2.743, -10.76], [3.169, 5.511, -10.729], [-3.181, 5.52, -10.563], [-0.013, 3.67, -10.088], [-1.569, 0.91, -10.079], [-6.378, 3.693, -10.056], [-3.198, 3.649, -10.045], [-1.56, 6.438, -10.044], [1.597, 6.441, -10.045], [3.183, 3.698, -10.032], [0.0, 3.678, -8.12], [-1.585, 0.919, -8.114], [1.596, 6.441, -8.097], [-6.377, 3.681, -8.103], [-3.19, 3.659, -8.091], [-1.572, 6.443, -8.089], [3.181, 3.69, -8.078], [-3.184, 5.517, -7.473], [-1.587, 2.755, -7.466], [1.59, 2.761, -7.462], [0.003, -0.002, -7.461], [3.196, 5.531, -7.458], [0.009, 5.511, -7.458], [-4.789, 2.756, -7.454], [-4.784, 2.759, -5.503], [-3.186, 5.519, -5.512], [-1.591, 2.758, -5.51], [0.004, 5.517, -5.505], [0.001, -0.001, -5.507], [1.593, 2.76, -5.507], [3.192, 5.525, -5.505], [-6.377, 3.682, -4.87], [3.19, 3.681, -4.876], [-3.186, 3.679, -4.874], [-1.592, 6.441, -4.874], [-1.591, 0.92, -4.87], [0.0, 3.679, -4.87], [1.595, 6.441, -4.87], [-6.377, 3.682, -2.917], [3.188, 3.682, -2.917], [-3.188, 3.682, -2.917], [-1.594, 6.443, -2.917], [-1.594, 0.92, -2.917], [0.0, 3.682, -2.917], [1.594, 6.443, -2.917], [-4.783, 2.761, -2.277], [-3.188, 5.522, -2.277], [-1.594, 2.761, -2.277], [0.0, 5.522, -2.277], [0.0, 0.0, -2.277], [1.594, 2.761, -2.277], [3.188, 5.522, -2.277], [-4.783, 2.761, -0.32], [-3.188, 5.522, -0.32], [-1.594, 2.761, -0.32], [0.0, 5.522, -0.32], [0.0, 0.0, -0.32], [1.594, 2.761, -0.32], [3.188, 5.522, -0.32], [-6.377, 3.682, 0.32], [3.188, 3.682, 0.32], [-3.188, 3.682, 0.32], [-1.594, 6.443, 0.32], [-1.594, 0.92, 0.32], [0.0, 3.682, 0.32], [1.594, 6.443, 0.32], [-6.377, 3.682, 2.277], [3.188, 3.682, 2.277], [-3.188, 3.682, 2.277], [-1.594, 6.443, 2.277], [-1.594, 0.92, 2.277], [0.0, 3.682, 2.277], [1.594, 6.443, 2.277], [-4.783, 2.761, 2.917], [-3.188, 5.522, 2.917], [-1.594, 2.761, 2.917], [0.0, 5.522, 2.917], [0.0, 0.0, 2.917], [1.594, 2.761, 2.917], [3.188, 5.522, 2.917], [-4.778, 2.764, 4.879], [-3.189, 5.523, 4.893], [-1.604, 2.756, 4.863], [-0.012, 5.524, 4.874], [0.013, -0.013, 4.883], [1.61, 2.762, 4.872], [3.188, 5.533, 4.871], [-6.367, 3.681, 5.493], [3.196, 3.709, 5.505], [-3.183, 3.677, 5.529], [-1.599, 6.433, 5.552], [-1.582, 0.913, 5.491], [-0.006, 3.673, 5.435], [1.582, 6.443, 5.506], [0.017, 3.591, 7.365], [1.537, 6.465, 7.463], [-1.548, 0.928, 7.442], [-6.313, 3.742, 7.469], [3.132, 3.75, 7.475], [-3.17, 3.633, 7.516], [-1.614, 6.401, 7.536], [1.603, 2.799, 8.025], [-1.55, 2.73, 8.094], [-0.012, 5.429, 8.065], [-4.788, 2.758, 8.123], [-7.917, 2.748, 8.072], [3.183, 5.636, 8.113], [-3.264, 5.513, 8.118], [0.018, 4.712, 9.854], [3.178, 6.518, 9.883], [-3.894, 5.328, 9.942], [-7.626, 2.89, 9.963], [-4.89, 2.994, 10.337], [-1.06, 2.287, 10.291], [2.312, 4.359, 10.754], [-1.72, 6.043, 10.956], [1.419, 2.1, 11.395], [4.688, 5.196, 11.496], [-2.647, 3.714, 11.579], [0.764, 6.385, 11.566], [-0.122, 4.09, 12.32], [-3.298, 1.375, 12.372], [-7.257, 2.685, 12.402], [-4.133, 5.566, 12.416], [-4.88, 3.225, 13.119], [-0.893, 1.81, 13.106], [2.245, 4.616, 13.314], [-1.701, 5.915, 13.446], [-2.514, 3.606, 14.118], [1.473, 2.27, 14.043], [0.698, 6.461, 14.134], [4.662, 5.058, 14.097], [-0.116, 4.139, 14.929], [-4.084, 5.508, 14.972], [-3.304, 1.328, 14.987], [-7.307, 2.728, 14.942], [-4.901, 3.204, 15.772], [-0.904, 1.822, 15.772], [-1.706, 5.95, 15.931], [2.266, 4.564, 15.854], [-2.516, 3.632, 16.693], [1.482, 2.269, 16.668], [0.707, 6.423, 16.717], [4.652, 5.05, 16.698], [-7.287, 2.735, 17.455], [-3.293, 1.355, 17.55], [-4.093, 5.494, 17.535], [-0.112, 4.109, 17.522], [-4.914, 3.189, 18.414], [-0.893, 1.8, 18.422], [-1.698, 5.965, 18.499], [2.279, 4.577, 18.449], [4.654, 5.033, 19.318], [0.702, 6.406, 19.316], [1.485, 2.291, 19.293], [-2.511, 3.64, 19.275]]}}], "notes_on_the_results": {"notes": ["the search could add or remove atoms at the chemical potentials given, as if from a reservoir, and the interface energy includes what that gained; had the two crystals been their only source, with pure elements left over, the same cells would give 1.80 J/m², or less if those elements reacted in turn"]}, "run_times": ["structure search with the learned potential PET-MAD (176 atoms): 528 s on 16 vCPUs (Intel Xeon).", "r²SCAN relaxation in our DFT code (176 atoms): 204 s on 16 vCPUs (AMD EPYC).", "r²SCAN single point in our DFT code (176 atoms): 1,545 s on 16 vCPUs (AMD EPYC)."]}